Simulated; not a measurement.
{"formula": "YZnAsO", "space_group": "P4/nmm", "property": "point defect", "of": {"defect": "As vacancy"}, "method": {"name": "DD-RSH-CAM supercell at one k-point, with the atoms held where r²SCAN left them after a search in PBEsol, and corrected for its size", "program": "VASP 6.6.1, with our DFT code for the band gap and the permittivities, and pydefect 0.10.1 for the correction", "known_error": "Seven anion vacancies' levels were 0.2 eV from measured ones on average."}, "notes": ["Charges from +3 to −3 were calculated, in a supercell of 64 atoms whose images lie 11.1 Å apart. There, at one mean-value k-point, away from Γ, VASP relaxed 18 defect structures with PBEsol, and then, with r²SCAN, the best at each charge that the defect held. A relaxation stops, often at its first step in the second functional, once it is predicted to gain under 4 meV more in the first or 8 meV in the second, and that gain is counted. One that runs out of steps may have up to 50 meV left. The size correction (after Kumagai and Oba) uses a static permittivity of 18 to 29 by axis.", "The remaining notes are on the crystal's structure and ground state.", "The gap in r²SCAN is typically 20 to 30% too narrow, by our tests."], "caution": "Some of these results are doubtful; see the notes after them.", "structure": {"origin_choice": 2, "cell": {"a": 3.938, "c": 8.88}, "sites": [["Y", "2c", 0.25, 0.25, 0.3783], ["Zn", "2a", 0.75, 0.25, 0], ["As", "2c", 0.25, 0.25, 0.8197], ["O", "2b", 0.75, 0.25, 0.5]], "relaxed_in": "r²SCAN", "starting_structure": "a calculated one from the Materials Project"}, "values": {"host_band_gap_eV": 1.86, "stable_charges": [1, -1, -2, -3], "further_charges_may_be_stable": true, "transition_levels": [{"charges": "+1/-1", "above_valence_band_eV": 1.34, "below_conduction_band_eV": 0.51}, {"charges": "-1/-2", "above_valence_band_eV": 1.57, "below_conduction_band_eV": 0.29}, {"charges": "-2/-3", "above_valence_band_eV": 1.67, "below_conduction_band_eV": 0.19}]}, "ground_state": {"method": "r²SCAN", "program": "our DFT code", "energy_above_hull_meV_per_atom": 0, "magnetic_order": "none"}, "notes_on_the_results": {"notes": ["VASP then ran DD-RSH-CAM on five of the defect's structures and on the perfect cell, with the atoms held. Those are the states that were stable in r²SCAN or might become so, and the hybrid hasn't tested any other charge. The valence-band top is the perfect cell's highest level, moved by r²SCAN's step from its k-point to the true top, and the gap of 1.9 eV is DD-RSH-CAM's by our DFT code. DD-RSH-CAM's share of exact exchange falls from 100% at short range to 11% at long range, which is the inverse of the crystal's electronic permittivity, and is half way between at 0.4 Å.", "As the Fermi level rises through the gap, the defect's charge goes from +1 to −1, then −2, then −3. (+1/−1) lies 1.34 eV above the valence-band top and 0.51 eV below the conduction-band bottom. It takes more than one electron at once, but there the charge 0 lies 0.03 eV higher, so near that a negative U isn't shown. (−1/−2) lies 1.57 eV above the valence-band top and 0.29 eV below the conduction-band bottom. (−2/−3) lies 1.67 eV above the valence-band top and 0.19 eV below the conduction-band bottom.", "Counting from the valence-band top, the study from r²SCAN's energies, in HSE06's gap of 1.8 eV, has (+1/−1) at 1.10 eV; (−1/−2) at 1.27 eV; (−2/−3) at 1.40 eV. That puts (+1/−1) 0.69 eV, (−1/−2) 0.52 eV and (−2/−3) 0.39 eV below HSE06's conduction-band bottom.", "At a charge of +1, its 4 nearest Zn (at first 2.54 Å away) move about 0.15 Å inwards. At a charge of −1, one Zn atom nearby moves 2.1 Å, into the empty site, and then has 3 Zn at 2.59 to 2.66 Å and 2 Y at 3.13 Å. At a charge of −2, with one unpaired electron and 61% of the atoms' spin on three Zn and three As, one Zn atom nearby moves 2.1 Å, into the empty site, and then has 3 Zn at 2.49 to 2.61 Å and 2 Y at 3.07 Å. At a charge of −3, one Zn atom nearby moves 2.2 Å, into the empty site, and then has 3 Zn at 2.40 to 2.55 Å and 2 Y at 3.04 Å.", "That near the conduction-band bottom, and at so high a charge, (−1/−2) and (−2/−3) may not lie in the gap at all, given the error of the correction for the cell's size.", "At a charge of −1, −2 and −3 it has in effect become Zn on As's site beside a vacancy of Zn. No barrier to that change was calculated, so a plain vacancy may persist, with other levels. Only the nearest neighbours are listed, so longer bonds may be left out.", "The charge −2 is stable by only 0.05 eV, which is within this method's error, so it may not be stable at all. In our tests on nine oxides of Zn, Cd or main-group metals, DD-RSH-CAM's gap was always wider than the measured one, by 0.7 eV on average. So this gap may be too wide, and levels may lie nearer one edge or both than is given."]}, "run_times": {"this_property": ["Our DFT code, r²SCAN DFPT permittivity and Born charges with their ground state (8 atoms, 100 k-points, 500-point k-mesh for the density and further k-points of its own for the field's response): 3.7 min on 4 vCPUs (AMD EPYC).", "Our DFT code, RPA@r²SCAN dielectric matrix at one q-point with its ground state (8 atoms, 4 k-points, 1,236 empty bands, 150 eV screening cutoff): 19 s on 16 vCPUs (AMD EPYC).", "Our DFT code, DD-RSH-CAM single point (8 atoms, 64 k-points): 23 s on 16 vCPUs (AMD EPYC).", "Our DFT code, DD-RSH-CAM's screened stand-in single point with band energies (8 atoms, 64 k-points, bands at 1 k-point): 29 s on 16 vCPUs (AMD EPYC).", "Our DFT code, r²SCAN single point (8 atoms, 64 k-points): 6 s on 4 vCPUs (AMD EPYC).", "Our DFT code, HSE06 single point with band energies (8 atoms, 64 k-points, bands at 1 k-point): 26 s on 16 vCPUs (AMD EPYC).", "Our DFT code, r²SCAN single point with band energies (8 atoms, 128 k-points, bands at 4 k-points): 5 s on 4 vCPUs (AMD EPYC).", "Our DFT code, r²SCAN DFPT Γ-point phonons, permittivity and Born charges with their ground state (8 atoms, 100 k-points, 500-point k-mesh for the density and further k-points of its own for the field's response): 59 s on 16 vCPUs (AMD EPYC).", "pydefect, finite-size charge corrections, 24 runs: 2 to 5 s each on 4 vCPUs, summing to 68 s.", "Its runs, timed or not, include those on the perfect crystal, and the semilocal search for the defect's structures."]}}